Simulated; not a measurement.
{"formula": "CaReO4Cl·2H2O", "space_group": "Cmcm", "property": "effective masses", "method": {"name": "r²SCAN without spin–orbit coupling or phonons, as the bare bands' conductivity masses, averaged over each edge's carriers at 300 K", "program": "The DFT code and BoltzTraP2 26.3.1", "known_error": "We have no test on bands as narrow as its holes', whose masses depend strongly on the functional, and whose real carriers often hop as small polarons, while in our tests the electrons' masses of 12 semiconductors were 8% off HSE06's."}, "notes": ["A carrier's mass is the harmonic mean over directions.", "The distance to the next band is the least at one k-point, among the states within 0.1 eV of the edge.", "Coordinates of k are in the reciprocal axes of the conventional cell.", "The remaining notes are on the crystal's structure and ground state.", "The gap in r²SCAN is typically 20 to 30% too narrow, by our tests."], "values": {"electron_mass_mₑ": 2.0, "electron_masses_by_direction_mₑ": {"along a": 1.6, "along c": 1.8, "along b": 3.0}, "electron_density_of_states_mass_mₑ": 1.9, "effective_density_of_conduction_states_at_300_K_per_cm3": 6.4e+19, "conduction_bottom_at": "zone-boundary point k = (0, 1, 0)", "distance_to_the_next_conduction_band_eV": 0.11, "hole_mass_mₑ": 14, "hole_masses_by_direction_mₑ": {"along c": 9.4, "along b": 15, "along a": 25}, "hole_density_of_states_mass_mₑ": 21, "effective_density_of_valence_states_at_300_K_per_cm3": 2.4e+21, "valence_top_at": "near k = (0.34, 0, 0.34)", "distance_to_the_next_valence_band_eV": 0.0}, "structure": {"cell": {"a": 7.033, "b": 14.19, "c": 6.653}, "sites": [["Ca", "4c", 0, 0.091, 0.25], ["Re", "4c", 0, 0.742, 0.25], ["O", "8e", 0.2024, 0, 0], ["O", "8f", 0, 0.1853, 0.5424], ["O", "8g", 0.1989, 0.6711, 0.25], ["H", "16h", 0.2101, 0.4556, 0.0658], ["Cl", "4c", 0, 0.3848, 0.25]], "relaxed_in": "r²SCAN", "starting_structure": "a measured one from the Crystallography Open Database"}, "ground_state": {"method": "r²SCAN", "program": "dft", "energy_above_hull_meV_per_atom": 0, "magnetic_order": "none"}, "run_times": {"this_property": ["r²SCAN single point with band energies, 5 runs (26 atoms, 36 k-points): from 11 s (bands at 42 k-points) to 19 s (bands at 320 k-points) on 16 vCPUs (AMD EPYC), summing to 78 s.", "r²SCAN single point with band energies (26 atoms, 36 k-points, bands at 1 k-point): 11 s on 4 vCPUs (AMD EPYC).", "BoltzTraP2, band interpolation and Boltzmann transport (26 atoms, 10 bands, 367 irreducible k-points): 5 s on 4 vCPUs (AMD EPYC).", "Together these used 22 vCPU-minutes."]}}